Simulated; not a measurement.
{"formula": "SrZn2Al", "space_group": "Pnma", "property": "plasma frequency and Fermi velocity", "method": {"name": "r²SCAN", "program": "The DFT code and BoltzTraP2 26.3.1", "known_error": "In our tests on 28 metals, its plasma frequencies missed the measured ones by 13% in the median and were mostly too high, most of all in the magnets Fe and FeSn, at 1.7 and 2.6 times the measured."}, "notes": ["BoltzTraP2 interpolated the bands from 1824 irreducible k-points. The sums over the Fermi surface are at 300 K, without spin–orbit coupling. The plasma frequency is Drude's, unscreened. All electrons are taken to have one mean free path λ, which isn't calculated. Correlations that make electrons heavier are left out."], "values": {"plasma_frequency_eV": 4.06, "rms_fermi_velocity_1e5_m_per_s": 6.2, "resistivity_times_mean_free_path_1e-16_ohm_m2": 20.3, "lowest_plasma_frequency_eV": 3.14, "highest_plasma_frequency_eV": 4.74, "resistivity_times_mean_free_path_along_best_axis_1e-16_ohm_m2": 15.1, "resistivity_times_mean_free_path_along_worst_axis_1e-16_ohm_m2": 30.1}, "structure": {"cell": {"a": 7.279, "b": 4.182, "c": 11.714}, "sites": [["Sr", "4c", 0.2435, 0.25, 0.2015], ["Zn", "4c", 0.0659, 0.25, 0.9245], ["Zn", "4c", 0.2545, 0.25, 0.4826], ["Al", "4c", 0.4342, 0.25, 0.9234]], "relaxed_in": "r²SCAN", "starting_structure": "a calculated one from the Alexandria database"}, "ground_state": {"method": "r²SCAN", "program": "dft", "energy_above_hull_meV_per_atom": 41, "magnetic_order": "none"}, "notes_on_the_results": {"notes": ["The plasma frequency is 4.74 eV along b, 4.15 along a and 3.14 along c, with a root mean square of 4.06. On their own k-mesh, these sums have 0.37 states per eV and atom at the Fermi level.", "The resistivity times λ is 15.1 × 10⁻¹⁶ Ω m² along b, 20.6 along a and 30.1 along c, with a harmonic mean of 20.3."]}, "run_times": {"this_property": ["r²SCAN single point with band energies, 9 runs (16 atoms, 120 k-points): from 12 s (bands at 48 k-points) to 82 s (bands at 1,824 k-points) on 16 vCPUs (AMD EPYC), summing to 4.8 min.", "BoltzTraP2, band interpolation and Boltzmann transport, 5 runs (16 atoms): from 4 s (7 bands, 48 irreducible k-points) to 28 s (9 bands, 1,824 irreducible k-points) on 4 vCPUs (AMD EPYC), summing to 57 s.", "Together these used 80 vCPU-minutes."]}}